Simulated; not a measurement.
{"formula": "ZrPd15In4", "space_group": "P4/mmm", "property": "Bader charges", "method": {"name": "r²SCAN, with Bader's analysis of the density", "program": "our DFT code", "known_error": "In our tests on over 100 crystals, our DFT code's and VASP's mean charges of an element differed by 0.01 e in the median, and by about 0.3 e at most, in perchlorates, where our DFT code's match a calculation with all the electrons."}, "notes": ["Sites are numbered by element in the order of the structure's list, and are given only where an element's atoms differ by 0.05 e or more.", "A Bader charge is not an oxidation state: in a salt it's usually smaller, and in an alloy it also counts how the atoms share the space.", "Our own script averages the atoms' charges, and gives any maximum of the density on a bond between two like atoms of a non-metal or metalloid to those atoms.", "Electrons between the atoms, as in an electride, count as an atom's unless the density has a maximum there."], "values": {"mean_charges_e": {"Zr": 1.83, "Pd": -0.35, "In": 0.84}, "charges_of_unlike_sites_e": {"Pd1": -0.53, "Pd2": -0.29, "Pd3": -0.3, "Pd4": -0.29, "Pd5": -0.44, "Pd6": -0.29}, "mean_basin_volumes_Å3": {"Zr": 12.3, "Pd": 16.6, "In": 14.7}}, "structure": {"cell": {"a": 3.997, "c": 20.023}, "sites": [["Zr", "1a", 0, 0, 0], ["Pd", "1c", 0.5, 0.5, 0], ["Pd", "2e", 0, 0.5, 0.5], ["Pd", "2h", 0.5, 0.5, 0.1984], ["Pd", "2h", 0.5, 0.5, 0.4], ["Pd", "4i", 0, 0.5, 0.0984], ["Pd", "4i", 0, 0.5, 0.2998], ["In", "2g", 0, 0, 0.2015], ["In", "2g", 0, 0, 0.4]], "relaxed_in": "r²SCAN", "starting_structure": "a calculated one from the Alexandria database"}, "ground_state": {"method": "r²SCAN", "program": "our DFT code", "energy_above_hull_meV_per_atom": 19, "magnetic_order": "none"}, "run_times": {"this_property": ["Our DFT code, r²SCAN single point with Bader charges (20 atoms, 676 k-points): 28 s on 16 vCPUs (AMD EPYC)."]}}